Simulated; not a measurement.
{"formula": "AgBr3", "space_group": "R-3m", "property": "effective masses", "method": {"name": "r²SCAN+rVV10 without spin–orbit coupling or phonons, as the bare bands' conductivity masses, averaged over each edge's carriers at 300 K", "program": "The DFT code and BoltzTraP2 26.3.1"}, "notes": ["A carrier's mass is the harmonic mean over directions.", "The distance to the next band is the least at one k-point, among the states within 0.1 eV of the edge.", "Spin–orbit coupling splits a degenerate valence top, and can make the holes' density-of-states mass lighter.", "Coordinates of k are in the reciprocal axes of the conventional cell."], "caution": "Some of these results are doubtful; see the notes after them.", "values": {"electron_mass_mₑ": 0.29, "electron_masses_by_direction_mₑ": {"in the ab plane": 0.74, "along c": 0.13}, "electron_density_of_states_mass_mₑ": 0.4, "effective_density_of_conduction_states_at_300_K_per_cm3": 6.3e+18, "conduction_bottom_at": "zone-boundary point k = (0, 0, 1.5)", "distance_to_the_next_conduction_band_eV": 3.88, "hole_mass_mₑ": 1.1, "hole_masses_by_direction_mₑ": {"in the ab plane": 1.3, "along c": 0.92}, "hole_density_of_states_mass_mₑ": 2.6, "effective_density_of_valence_states_at_300_K_per_cm3": 1.1e+20, "valence_top_at": "zone-boundary point k = (0, 0, 1.5)", "distance_to_the_next_valence_band_eV": 0.0}, "structure": {"cell": {"a": 4.139, "c": 24.387}, "sites": [["Ag", "3a", 0, 0, 0], ["Br", "3b", 0, 0, 0.5], ["Br", "6c", 0, 0, 0.3948]], "relaxed_in": "r²SCAN+rVV10", "starting_structure": "a calculated one from the Open Quantum Materials Database"}, "ground_state": {"method": "r²SCAN+rVV10", "program": "dft", "energy_above_hull_meV_per_atom": 42, "magnetic_order": "none"}, "notes_on_the_results": {"notes": ["Two bands meet at the valence top, to within 5 meV.", "The gap of these bands, 0.33 eV, is well under HSE06's with spin–orbit coupling, 0.96, so a light band's mass is probably too light.", "The remaining notes are on the crystal's structure and ground state.", "Learned potentials relaxed some other structures of this formula and put them higher, and DFT didn't calculate them, so one may still be lower.", "In r²SCAN+rVV10, a gap as narrow as this crystal's is often half the real one, or less."], "on_the_method": {"known_error": "These bands' gap is far from HSE06's, which our tests don't cover, and a light band's mass can then be off by a factor of two or more."}}, "run_times": {"this_property": ["r²SCAN+rVV10 single point with band energies, 4 runs (4 atoms, 242 k-points): from 11 s (bands at 50 k-points) to 21 s (bands at 245 k-points) on 4 vCPUs, summing to 63 s.", "r²SCAN+rVV10 single point with band energies, 2 runs (4 atoms, 242 k-points, bands at 320 k-points): 3 to 4 s each on 16 vCPUs (AMD EPYC).", "BoltzTraP2, band interpolation and Boltzmann transport (4 atoms, 3 bands, 772 irreducible k-points): 25 s on 4 vCPUs (AMD EPYC).", "Together these used 7.7 vCPU-minutes."]}}